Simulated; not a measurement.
{"formula": "Ca3YAu4", "space_group": "Im-3m", "property": "plasma frequency and Fermi velocity", "method": {"name": "r²SCAN", "program": "The DFT code and BoltzTraP2 26.3.1", "known_error": "In our tests on 28 metals, its plasma frequencies missed the measured ones by 13% in the median and were mostly too high, most of all in the magnets Fe and FeSn, at 1.7 and 2.6 times the measured."}, "notes": ["BoltzTraP2 interpolated the bands from 120 irreducible k-points. The sums over the Fermi surface are at 300 K, without spin–orbit coupling. The plasma frequency is Drude's, unscreened. All electrons are taken to have one mean free path λ, which isn't calculated. Correlations that make electrons heavier are left out."], "values": {"plasma_frequency_eV": 6.07, "rms_fermi_velocity_1e5_m_per_s": 7.2, "resistivity_times_mean_free_path_1e-16_ohm_m2": 10.2}, "structure": {"cell": {"a": 7.183}, "sites": [["Ca", "6b", 0, 0.5, 0.5], ["Y", "2a", 0, 0, 0], ["Au", "8c", 0.25, 0.25, 0.25]], "relaxed_in": "r²SCAN", "starting_structure": "a calculated one from the Alexandria database"}, "ground_state": {"method": "r²SCAN", "program": "dft", "energy_above_hull_meV_per_atom": 41, "magnetic_order": "none"}, "notes_on_the_results": {"notes": ["On their own k-mesh, these sums have 0.63 states per eV and atom at the Fermi level."]}, "run_times": {"this_property": ["r²SCAN single point with band energies, 3 runs (8 atoms, 7×7×7 k-mesh): from 11 s (bands at 29 k-points) to 18 s (bands at 56 k-points) on 4 vCPUs (AMD EPYC), summing to 44 s.", "r²SCAN single point with band energies, 2 runs (8 atoms, 7×7×7 k-mesh, bands at 320 k-points): 20 s each on 16 vCPUs (AMD EPYC).", "BoltzTraP2, band interpolation and Boltzmann transport, 3 runs (8 atoms, 6 bands): from 10 s (29 irreducible k-points) to 13 s (120 irreducible k-points) on 4 vCPUs (AMD EPYC), summing to 33 s.", "Together these used 16 vCPU-minutes."]}}